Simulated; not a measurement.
{"fragment": "TiCpCl3", "formula": "TiC5H5Cl3", "abbreviations": {"Cp": "cyclopentadienyl, C5H5"}, "face": "TiSi(210)", "about": "Part of a network of reactions for the thermal atomic layer deposition of TiSi on itself. The slab was cut from the crystal at rev-vdW-DF2's lattice (a = 6.520, b = 3.632, c = 4.994 Å), and is 8.2 Å thick, with its lowest 56% of atoms held and Si outermost. In rev-vdW-DF2 it had the lowest surface energy of 38 endings of 9 low-index faces that aren't polar, each in its smallest cell, at chemical potentials midway between those of the film's equilibria with its two neighbouring solids. In rev-vdW-DF2's tests of this slab with Cl, CO and an adatom, a finer k-mesh than the energies' moved an energy of adsorption by up to 0.005 eV (0.3%), a wider cell (where the site was the same) by 0.006 eV (0.4%), and more held layers by 0.03 eV (1.6%), where the percentages are of those energies' mean size.", "method": "Plane-wave PAW DFT. rev-vdW-DF2 made the structures and vibrations, from starts that learned potentials proposed, and r²SCAN+rVV10, optB88-vdW and RPBE are single points on those structures. optB88-vdW is close kin to rev-vdW-DF2, so their agreement shows little, and RPBE has no dispersion, so it binds large fragments too weakly. A star marks what is adsorbed. Each fragment is alone in its cell on a clean face, where a film that grows is crowded and rough. Energies are electronic, with no zero-point energy unless they say so. The slab is Ti32Si32, with its lowest 36 atoms held, in a cell of 0.97 nm² by 27.5 Å, with a dipole correction. Its k-mesh is 2×2 shifted for structures and 3×3 shifted for energies, which are extrapolated from a Gaussian smearing of 0.2 eV. Each energy had a search for lower electronic states. rev-vdW-DF2's also tested for a magnet, and the other methods have spin only where it found one. Free molecules and solids were relaxed in rev-vdW-DF2 too, in cells and meshes of their own, and each method has one cutoff for them and the slab. Atoms count as bonded within 1.22 times the sum of their covalent radii plus 0.1 Å, and hollows of different stacking aren't told apart. Wavenumbers are with the slab held still, so by the reduced mass the stretch of a bond to one of its atoms is too low, by up to about half where that atom is much the lighter.", "search": "The learned potential PET-MAD relaxed 112 starts, which were made by bringing the free molecule down onto the face, and as that could put its centre on the slab, 72 more that were docked. It then tried 96 changes to the lowest. Another learned potential relaxed 144 more starts. DFT relaxed 5 of the proposed structures.", "known_errors": ["Against 9 binding energies of H, O and small molecules on Ru, Rh and Ir, derived from measurements, the mean absolute error was 0.33 eV (29% of the mean size) in rev-vdW-DF2, 0.49 (43%) in r²SCAN+rVV10, 0.33 (29%) in optB88-vdW and 0.29 (25%) in RPBE. In rev-vdW-DF2, all of them were too strong. RPBE's error is mostly that of NH₃ and two alkanes, which it binds too weakly or not at all. In rev-vdW-DF2, 7 differences between them of over 0.2 eV (0.61 on average) were 25% off, and 100% had the right sign. So rev-vdW-DF2 missed our pass mark (0.2 eV and 25%, with differences under 50% off and 85% right in sign). Trends between faces are barely tested. No measured case had a halogen, a precursor or a large ligand, or was on Mo or a compound.", "In all 26 whole reactions that were checked against tabulated enthalpies (of metal halides, carbonyls and RuO₄), all four methods put the way from the gaseous precursor to the film too far uphill, by a mean 1.6 to 1.9 eV a molecule (47% to 57% of the mean size). Their spread doesn't show this error, and how it's shared among the steps is unknown.", "A random 75 early fragments were searched again, about three times as hard and from another seed. In rev-vdW-DF2 that found a state over 0.1 eV lower (3% of a mean formation energy) in 6 of them, by at most 0.8 eV. The larger ones among them had had about 50 to 65 starts on PET-MAD, where later ones have 112."], "adsorption_energy_eV": {"reaction": "TiCpCl3(g) → TiCpCl3*", "rev-vdW-DF2": -2.08, "r²SCAN+rVV10": -2.08, "optB88-vdW": -2.16, "RPBE": -0.28, "range": "1.88 eV, 114% of their mean size (0.08 eV without RPBE)", "signs": "agree"}, "formation_energy_eV": {"reaction": "Ti(solid) + 5 CH4(g) + 3 HCl(g) → TiCpCl3* + 9 H2(g)", "rev-vdW-DF2": -0.94, "r²SCAN+rVV10": -0.52, "optB88-vdW": -1.26, "RPBE": 1.82, "range": "3.08 eV, 271% of their mean size (0.74 eV without RPBE)", "signs": "differ, but only by RPBE's"}, "desorption": {"about": "Whole, by detailed balance with an ideal gas, assuming that every collision sticks with no barrier, on 15 sites a nm². It may react sooner. The adsorbate's atoms vibrate harmonically on a rigid slab, with imaginary modes and those under 50 cm⁻¹ raised to that, which understates the entropy of what is loosely bound.", "°C": [200, 300, 400], "rev-vdW-DF2_zero_point_change_on_adsorbing_eV": 0.01, "free_energy_of_adsorption_at_10_Pa_eV": {"rev-vdW-DF2": [-0.64, -0.36, -0.07], "r²SCAN+rVV10": [-0.65, -0.36, -0.07], "optB88-vdW": [-0.72, -0.43, -0.15]}, "log10_rate_constant_per_s": {"rev-vdW-DF2": [-3.1, 0.6, 3.1], "r²SCAN+rVV10": [-3.1, 0.6, 3.1], "optB88-vdW": [-4.0, -0.1, 2.5], "range": [0.9, 0.7, 0.6]}, "unbound_at_this_structure_or_too_weakly_bound_for_a_rate_in": ["RPBE"]}, "in_rev-vdW-DF2": {"bonded": "Ti to 1 Si; Cl to 1 Ti (×3)", "bonds_to_the_slab_Å": {"Ti1–Si(s)": [2.45], "Cl12–Ti(s)": [2.72], "Cl13–Ti(s)": [2.38], "Cl14–Ti(s)": [2.36]}, "own_bonds_Å": {"Ti1–C2": 2.44, "Ti1–C4": 2.39, "C2–C4": 1.42, "Ti1–C6": 2.37, "C4–C6": 1.42, "Ti1–C8": 2.38, "C6–C8": 1.42, "Ti1–C10": 2.43, "C2–C10": 1.41, "C8–C10": 1.42, "Ti1–Cl12": 2.38, "Ti1–Cl13": 2.51, "Ti1–Cl14": 2.62}, "bader_charge_e": -0.72, "bader_charges_e": {"Ti1": 1.58, "C2": -0.14, "C4": -0.14, "C6": -0.13, "C8": -0.15, "C10": -0.11, "Cl12": -0.66, "Cl13": -0.64, "Cl14": -0.64}, "work_function_eV": {"clean": 4.59, "with_it": 4.29}, "d_band_centre_of_the_bonded_atoms_when_clean_eV": 1.03, "largest_move_of_a_slab_atom_Å": 0.21, "wavenumbers_cm-1": "46 54 56 73 79 121 137 165 179 187 193 208 255 261 268 296 310 363 589 592 794 807 825 829 831 896 911 1002 1015 1053 1055 1128 1251 1361 1364 1423 1435 3100 3131 3135 3156 3166", "poses_and_their_eV_above_it_on_the_structures_mesh": [["Ti to 1 Si; Cl to 1 Ti (×3)", 0.0], ["Ti to 2 Si and 1 Ti; Cl to 1 Ti (×3)", 0.16], ["Ti to 2 Si and 1 Ti; Cl to 1 Ti (×3)", 0.17], ["Ti to 2 Si and 1 Ti; Cl to 1 Ti (×2); Cl to 2 Ti", 0.24]], "structure_Å": "Ti1 0.00 0.00 2.23; C2 1.39 -1.91 2.85; H3 1.71 -2.67 2.14; C4 2.09 -0.71 3.14; H5 3.01 -0.36 2.67; C6 1.37 -0.02 4.16; H7 1.64 0.93 4.60; C8 0.21 -0.78 4.47; H9 -0.56 -0.51 5.19; C10 0.24 -1.95 3.66; H11 -0.51 -2.74 3.66; Cl12 -1.57 1.78 2.00; Cl13 -2.14 -1.30 2.12; Cl14 1.55 2.11 2.09; Si(s) 0.40 -0.40 -0.16; Ti(s) -1.24 1.57 -0.69; Ti(s) -1.86 -1.59 -0.22; Ti(s) 1.94 1.76 -0.21"}, "run_times": ["a search for a fragment's poses with the learned potential PET-MAD (78 atoms): 855 s on 16 vCPUs (AMD EPYC).", "relaxations with a learned potential, and not DFT (78 atoms): 25 s on one shared H100.", "rev-vdW-DF2 relaxation of a slab, 6 runs (64 to 78 atoms): 52 to 360 s each on 16 vCPUs (AMD EPYC, Intel Xeon).", "rev-vdW-DF2 single point on a slab, with a search for lower electronic states, 3 runs (64 to 78 atoms): 33 to 706 s each on 16 vCPUs (AMD EPYC, Intel Xeon).", "r²SCAN+rVV10 single point on a slab, with a search for lower electronic states, 2 runs (64 to 78 atoms): 89 to 325 s each on 16 vCPUs (AMD EPYC, Intel Xeon).", "optB88-vdW single point on a slab, with a search for lower electronic states, 2 runs (64 to 78 atoms): 43 to 51 s each on 16 vCPUs (AMD EPYC, Intel Xeon).", "RPBE single point on a slab, with a search for lower electronic states, 2 runs (64 to 78 atoms): 33 to 36 s each on 16 vCPUs (AMD EPYC, Intel Xeon).", "rev-vdW-DF2 force constants of an adsorbate by finite differences in the DFT code, 3 runs (78 atoms): 449 to 932 s each on 16 vCPUs (Intel Xeon)."]}